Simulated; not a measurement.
{"formula": "WCo3", "space_group": "P6_3/mmc", "property": "dilute substitutional solute", "of": {"solute": "P"}, "method": {"name": "r²SCAN supercell, relaxed in a fixed cell and corrected for its strain", "program": "dft", "known_error": "In pure non-magnetic metals, plain r²SCAN missed 22 measured heats of solution by 0.13 eV on average and up to 0.5, 32 changes of volume by 0.6 Å³ and up to 3.8, with transition metals' the worst, and 18 bindings with a vacancy by 0.07 eV and up to 0.2, and all three heats at saturation were 0.3 to 0.7 eV too high; no compound was checked; no magnet was checked in this functional."}, "notes": ["One atom of P took the place of one of Co or W in an antiferromagnetic supercell of 64 atoms that repeats every 9.7 Å, and the atoms were relaxed in the fixed cell. Each of three unlike sites was calculated.", "The values leave out spin–orbit coupling.", "The remaining notes are on the crystal's structure and ground state.", "r²SCAN puts the magnetic metals Cr, Fe and Co too low in energy beside many of their compounds, so one that has been made can seem unstable, most of all where that element is among its competing phases.", "A non-collinear magnetic order, of which none was calculated, may be lower.", "r²SCAN can give a metal moments that are too large, or that the real one lacks, and can choose the wrong order."], "caution": "Some of these results are doubtful; see the notes after them.", "values": {"replaces": "Co", "heat_of_solution_from_its_element_eV": -0.49, "chemical_potential_of_the_replaced_atom_for_that_heat_from_its_element_eV": 0.0, "heat_of_solution_at_saturation_eV": 0.87, "change_of_volume_Å3_per_solute_atom": 0.8}, "structure": {"cell": {"a": 5.071, "c": 4.131}, "sites": [["W", "2c", "1/3", "2/3", 0.25], ["Co", "6h", 0.8373, 0.6746, 0.25]], "relaxed_in": "r²SCAN", "starting_structure": "a measured one from the Crystallography Open Database"}, "ground_state": {"method": "r²SCAN", "program": "dft", "energy_above_hull_meV_per_atom": 88, "magnetic_order": "antiferromagnetic"}, "notes_on_the_results": {"notes": ["Its heat of solution on Co is −0.49 eV, counted from black P (space group Cmce; measured enthalpies usually start from red P or else from white P, which lies higher), so dissolving it gives off heat. By these energies the host lies above a mixture of other phases, and so can't grow in equilibrium. The conditions that those would set stand in for its growth, with a chemical potential, counted from the element at 0 K, of 0.00 eV for Co. The heat would be −0.44 eV on Co and 0.36 eV on W. At saturation the heat on Co is 0.87 eV, with chemical potentials, counted from the elements at 0 K, of −1.37 eV for P and 0.00 eV for Co, in equilibrium with elemental Co and solid Co₂P (structure by analogy). That heat depends on how stable solid Co₂P really is, for which only a predicted structure was used. The higher the heat at saturation, the less dissolves. The host lies 88 meV per atom above its competing phases of other formulas, and is taken as level with them for the chemical potentials, which is a convention: setting them by the host and some of those phases could move a heat by many times that much.", "With the P on Co, relaxing moves the nearest atoms: 8 Co by 0.01 Å outwards on average; 4 W by 0.03 Å outwards. The P ends 0.31 Å off the site, and as nearest neighbours has 8 Co at 2.25 to 2.90 Å and 4 W at 2.58 to 2.77 Å. By the cell's stress and the host's bulk modulus, each atom of P would swell the crystal by 0.8 Å³, or 7% of a mean atom's volume. The P itself has next to no moment. The cell has a net moment of 0.73 μB.", "On Co the P would change the volume by +0.1 Å³, and has 8 Co at 2.26 to 2.84 Å and 4 W at 2.61 to 2.76 Å. On W it would change the volume by −2.7 Å³, and has 12 Co at 2.33 to 2.69 Å.", "No site between the atoms was calculated. Each cell was relaxed again after the P had been pushed 0.3 Å off its place, so that no symmetry could hold it. That lowered the cell's energy by 0.03 eV for the lone P on W, and the results above are for that form. A lower form may still have been missed. Zero-point motion and the entropy of vibrations are left out.", "The remaining notes are on the crystal's structure and ground state.", "In its magnetic order, a distortion strains the crystal by up to 0.6% and shifts atoms by up to 0.01 Å, which is averaged out in the structure that is given."]}, "run_times": {"this_property": ["Choice of a supercell: 3 s on 16 vCPUs (AMD EPYC).", "r²SCAN single point, 3 runs (16 atoms, 864 k-points, spin-polarised): 26 to 31 s each on 16 vCPUs (AMD EPYC), summing to 86 s.", "r²SCAN single point, 4 runs (64 atoms, 6×6×6 k-mesh, spin-polarised): 5.5 to 11 min each on 32 vCPUs, summing to 30 min.", "r²SCAN relaxation in a fixed cell, 10 runs (64 atoms, 3×3×3 k-mesh, spin-polarised): from 3.0 min (4 steps) to 6.5 min (6 steps) on 16 vCPUs (AMD EPYC), summing to 42 min.", "Together these used 28 vCPU-hours.", "Its runs, timed or not, include those on the perfect crystal, but not any shared ones behind its elements' energies and its competing phases."]}}